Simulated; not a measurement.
{"formula": "CoAs3", "space_group": "Im-3", "property": "the elastic constants, and the bulk, shear and Young's moduli, in a hybrid", "method": {"name": "small strains in a hybrid, starting from the crystal as relaxed in r²SCAN0", "program": "dft", "run_in": "r²SCAN0", "as_run": ["The DFT code strained the relaxed crystal in r²SCAN0. Its stresses are corrected for a coarse k-mesh by runs of r²SCAN. r²SCAN has next to no gap there, so that correction is rough. With unscreened exchange a metal's shear constants may be further off."], "in_general": "The crystal is strained slightly along each independent direction, in the hybrid that relaxed it and its own magnetic order. Each cell's atoms are relaxed on a coarse k-mesh, and r²SCAN's change of stress on a fine one corrects for that, except in a magnetic or correlated insulator, or where a strain nearly closes r²SCAN's gap. The moduli are Hill's means at 0 K. The DFT code relaxes the crystal and each strained cell's atoms, and gives the stresses. Our own scripts combine them and fit the constants."}, "caution": "Some of these results are doubtful; see the notes after them.", "values": {"bulk_modulus_in_GPa": 127, "shear_modulus_in_GPa": 109, "Young's_modulus_in_GPa": 254}, "structure": {"cell": {"a": 8.146}, "sites": [["Co", "8c", 0.25, 0.25, 0.25], ["As", "24g", 0, 0.1493, 0.3437]], "relaxed_in": "r²SCAN0", "starting_structure": "a measured one from the Crystallography Open Database"}, "notes_on_the_results": {"notes": ["The DFT code strained the relaxed crystal in r²SCAN0. Its stresses are corrected for a coarse k-mesh by runs of r²SCAN. r²SCAN has next to no gap there, so that correction is rough. With unscreened exchange a metal's shear constants may be further off.", "Elastic constants in GPa (atoms relaxed under strains of about 2%): C₁₁ = 293, C₁₂ = 44.2, C₄₄ = 99.7.", "A polycrystal, by Hill's mean: bulk modulus 127 GPa, shear modulus 109 GPa, Young's modulus 254 GPa, Poisson's ratio 0.17.", "With 64 k-points on the coarse mesh in place of 27, the bulk and shear moduli are 127 and 108 GPa, and single strains' stiffnesses move by up to 1%.", "Held at the hybrid's lattice and not its own, and with its atoms relaxed, r²SCAN gives a bulk modulus of 136 GPa and a shear modulus of 101 GPa."], "on_the_method": {"caveats": ["With 64 k-points on the coarse mesh in place of 27, the bulk and shear moduli are 127 and 108 GPa, and single strains' stiffnesses move by up to 1%."]}}, "run_times": {"this_calculation": ["r²SCAN relaxation in a fixed cell for the elastic constants, 3 runs (16 atoms, 8×8×8 k-mesh): from 44 s (4 steps) to 2.1 min (5 steps) on 16 vCPUs, summing to 4.5 min.", "r²SCAN0 relaxation in a fixed cell for the elastic constants, 2 runs (16 atoms, 3×3×3 k-mesh, 5 steps): 4.7 to 5.5 min each on 16 vCPUs (AMD EPYC).", "r²SCAN single point for the elastic constants, 4 runs (16 atoms): from 8 s (3×3×3 k-mesh) to 31 s (4×4×4 k-mesh) on 4 vCPUs (AMD EPYC), summing to 78 s.", "r²SCAN single point for the elastic constants, 2 runs (16 atoms, 8×8×8 k-mesh): 43 to 87 s each on 16 vCPUs.", "r²SCAN0 single point for the elastic constants, 2 runs (16 atoms, 4×4×4 k-mesh): 3.0 to 5.6 min each on 16 vCPUs.", "Together these used 6.9 vCPU-hours."]}}